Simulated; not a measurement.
{"material": "Al0.75Sc0.25N with compensating vacancies on 2.08% of the cation sites and compensating vacancies on 2.08% of the N sites, stress-free", "series": ["Wurtzites with 1 anion vacancy and 1 cation vacancy, in a cell of 48 formula units, stress-free: the host changes", "Al0.75Sc0.25N with n anion vacancies and n cation vacancies, in a cell of 48 formula units, stress-free: the number n changes"], "method": "Plane-wave PAW DFT in our DFT code, with static nuclei, in a neutral periodic cell of 48 formula units, Al35Sc12N47. Structures were searched with the learned potential PET-MAD, which also proposed the steps, and relaxed on r²SCAN+rVV10's forces at the k-point (¼, ¼, ¼). Values in r²SCAN, PBEsol and LDA are each relaxed again in that functional, on its own lattice, and HSE06's are single points on the r²SCAN+rVV10 structures. Energies, gaps and charges are taken on four k-points that include Γ, after a search for lower electronic states, which also tries spin in the main method, and in the others if the gap is narrow. A gap is between the last filled and the first empty level there, a defect's included. The smooth cutoff is centred at 570 eV, or 510 eV in HSE06. The cell's size and c/a are free, and it keeps its hexagonal or cubic shape. The cations are in one fixed quasi-random arrangement. Coordinations are Hoppe's effective ones, with their weighted bond lengths. PET-MAD tried each compensating vacancy or guest anion on each site in turn, separately in each stress-free phase. The layered structure is the wurtzite's own cell, relaxed with each column's mean buckling held at zero, so it needn't be a minimum. Rock salt and zinc blende have a quasi-random arrangement of their own. Two cells' levels are lined up by the mean electrostatic potential at their N atoms. There is no vibrational, surface or interface energy.", "known_errors": ["The checks against measurements give mean differences, for r²SCAN+rVV10 unless another method is named. Our marks were set beforehand. A value's is in brackets, and changes between compositions or stresses have to be within 50% of their size, with 80% going the right way.", "The lattice constant a, against AlScN and GaScN films: 0.8% off on 13 values (mark 1%); the changes are 31% off; 9 of 9 go the right way. This met our marks.", "The ratio c/a, against AlScN, AlBN, GaScN and ZnMgO films: 0.9% off on 20 values (mark 1.5%); the changes are 33% off; 12 of 12 go the right way. This met our marks.", "The HSE06 gap, against AlScN, AlBN, AlYN and ZnMgO films: 12% off on 13 values (mark 10%); the changes are 39% off; 7 of 8 go the right way. This missed our marks.", "The dopant's share past which rock salt is lower than wurtzite, against where it first appears in films: 33% off on 4 values (mark 25%). This missed our marks. It's 49% against 35 to 40% in AlScN, 37% against 58% in ZnMgO, and 19% against 30% in AlCrN.", "Other dopants weren't checked, nor the effects of vacancies or strain.", "VASP's r²SCAN+rVV10 differs by 1% on 7 energies (of 339 meV per formula unit on average).", "In undoped crystals, on 33 energies (of 350 meV per formula unit on average), the differences from the RPA are 3% for r²SCAN+rVV10, 5% for r²SCAN, 9% for PBEsol, 6% for LDA and 4% for HSE06.", "A doped cell's stress-free phases are searched twice, the second time harder. So a lower form may remain.", "Another quasi-random arrangement of the dopants changed 36 energies between phases by 5% on average, and 27 meV per formula unit at most."], "energy_over_the_wurtzite_phase_meV_per_formula_unit": {"layered hexagonal (held flat)": {"r²SCAN+rVV10": 82.9, "r²SCAN": 93.0, "PBEsol": 51.6, "LDA": 43.2, "HSE06": 83.2, "methods_agree_on_the_sign": "yes"}, "rock salt": {"r²SCAN+rVV10": 119.0, "r²SCAN": 161.6, "PBEsol": 41.7, "LDA": 20.4, "HSE06": 124.0, "methods_agree_on_the_sign": "yes"}, "zinc blende": {"r²SCAN+rVV10": 125.1, "r²SCAN": 124.7, "PBEsol": 118.2, "LDA": 122.2, "HSE06": 131.3, "methods_agree_on_the_sign": "yes"}}, "lowest_of_these": {"r²SCAN+rVV10": "wurtzite", "r²SCAN": "wurtzite", "PBEsol": "wurtzite", "LDA": "wurtzite", "HSE06": "wurtzite"}, "changes": {"from": "AlN with Sc on 25% of the cation sites, stress-free", "the layered hexagonal (held flat) phase's energy over the wurtzite phase's, in meV per formula unit": {"r²SCAN+rVV10": -28.7, "r²SCAN": -29.3, "PBEsol": -23.2, "LDA": -23.2, "HSE06": -26.5, "methods_agree_on_the_sign": "yes"}, "the rock salt phase's energy over the wurtzite phase's, in meV per formula unit": {"r²SCAN+rVV10": -38.7, "r²SCAN": -40.8, "PBEsol": -32.8, "LDA": -33.0, "HSE06": -36.3, "methods_agree_on_the_sign": "yes"}, "the zinc blende phase's energy over the wurtzite phase's, in meV per formula unit": {"r²SCAN+rVV10": 25.3, "r²SCAN": 25.8, "PBEsol": 24.8, "LDA": 25.7, "HSE06": 27.6, "methods_agree_on_the_sign": "yes"}, "the wurtzite phase's gap, in eV": {"r²SCAN+rVV10": -2.36, "r²SCAN": -2.34, "PBEsol": -2.1, "LDA": -2.07, "HSE06": -2.53, "methods_agree_on_the_sign": "yes"}, "the wurtzite phase's last filled and first empty levels, in eV": {"HSE06": [0.95, -1.58]}}, "phases": {"wurtzite": {"search": "PET-MAD relaxed 171 starts, of which 162 kept this phase, and r²SCAN+rVV10 refined 11.", "r²SCAN+rVV10": {"a_A": 3.233, "c_A": 4.964, "c_over_a": 1.535, "mean_u": 0.4014, "least_and_most_buckling_of_a_column_A": [0.01, 0.68], "volume_per_cation_site_A3": 22.47, "by_element": {"Al": {"coordination": 3.9, "bond_A": 1.895, "bader_charge_e": 2.49}, "Sc": {"coordination": 4.0, "bond_A": 2.081, "bader_charge_e": 1.89}, "N": {"coordination": 3.7, "bond_A": 1.924, "bader_charge_e": -2.34}}}, "r²SCAN": {"a_A": 3.236, "c_A": 4.98}, "PBEsol": {"a_A": 3.24, "c_A": 4.954}, "LDA": {"a_A": 3.217, "c_A": 4.902}, "gap_eV": {"r²SCAN+rVV10": 1.57, "r²SCAN": 1.63, "PBEsol": 1.33, "LDA": 1.33, "HSE06": 2.28}, "lowest_sites_found": [{"what": "cation vacancy", "bonded_sites": ["N", "N", "N", "vacancy"], "nearest_vacancy_A": 2.0}, {"what": "anion vacancy", "bonded_sites": ["Al", "Al", "Sc", "vacancy"], "nearest_vacancy_A": 2.0}]}, "layered hexagonal (held flat)": {"r²SCAN+rVV10": {"a_A": 3.391, "c_A": 4.265, "c_over_a": 1.258, "mean_u": 0.5, "least_and_most_buckling_of_a_column_A": [0.0, 0.0], "volume_per_cation_site_A3": 21.24, "by_element": {"Al": {"coordination": 4.4, "bond_A": 1.952, "bader_charge_e": 2.51}, "Sc": {"coordination": 4.7, "bond_A": 2.108, "bader_charge_e": 1.87}, "N": {"coordination": 4.4, "bond_A": 1.982, "bader_charge_e": -2.35}}}, "r²SCAN": {"a_A": 3.396, "c_A": 4.273}, "PBEsol": {"a_A": 3.4, "c_A": 4.255}, "LDA": {"a_A": 3.373, "c_A": 4.214}, "gap_eV": {"r²SCAN+rVV10": 1.66, "r²SCAN": 1.71, "PBEsol": 1.3, "LDA": 1.32, "HSE06": 2.34}, "last_filled_and_first_empty_levels'_shifts_from_the_wurtzite_phase_eV": {"HSE06": [0.35, 0.41]}}, "rock salt": {"search": "PET-MAD relaxed 171 starts, of which 171 kept this phase, and r²SCAN+rVV10 refined 15.", "r²SCAN+rVV10": {"a_A": 4.176, "volume_per_cation_site_A3": 18.21, "by_element": {"Al": {"coordination": 5.7, "bond_A": 2.045, "bader_charge_e": 2.52}, "Sc": {"coordination": 5.7, "bond_A": 2.152, "bader_charge_e": 1.89}, "N": {"coordination": 5.6, "bond_A": 2.067, "bader_charge_e": -2.36}}}, "r²SCAN": {"a_A": 4.182}, "PBEsol": {"a_A": 4.178}, "LDA": {"a_A": 4.142}, "gap_eV": {"r²SCAN+rVV10": 1.66, "r²SCAN": 1.74, "PBEsol": 1.28, "LDA": 1.3, "HSE06": 2.3}, "last_filled_and_first_empty_levels'_shifts_from_the_wurtzite_phase_eV": {"HSE06": [0.07, 0.09]}, "lowest_sites_found": [{"what": "cation vacancy", "bonded_sites": ["N", "N", "N", "N", "N", "vacancy"], "nearest_vacancy_A": 2.1}, {"what": "anion vacancy", "bonded_sites": ["Al", "Al", "Al", "Al", "Sc", "vacancy"], "nearest_vacancy_A": 2.1}]}, "zinc blende": {"search": "PET-MAD relaxed 171 starts, of which 171 kept this phase, and r²SCAN+rVV10 refined 17.", "r²SCAN+rVV10": {"a_A": 4.491, "volume_per_cation_site_A3": 22.65, "by_element": {"Al": {"coordination": 3.9, "bond_A": 1.898, "bader_charge_e": 2.48}, "Sc": {"coordination": 3.9, "bond_A": 2.07, "bader_charge_e": 1.87}, "N": {"coordination": 3.8, "bond_A": 1.927, "bader_charge_e": -2.32}}}, "r²SCAN": {"a_A": 4.498}, "PBEsol": {"a_A": 4.496}, "LDA": {"a_A": 4.459}, "gap_eV": {"r²SCAN+rVV10": 0.97, "r²SCAN": 1.01, "PBEsol": 0.68, "LDA": 0.69, "HSE06": 1.6}, "last_filled_and_first_empty_levels'_shifts_from_the_wurtzite_phase_eV": {"HSE06": [0.21, -0.47]}, "lowest_sites_found": [{"what": "cation vacancy", "bonded_sites": ["N", "N", "N", "vacancy"], "nearest_vacancy_A": 1.9}, {"what": "anion vacancy", "bonded_sites": ["Al", "Al", "Sc", "vacancy"], "nearest_vacancy_A": 1.9}]}}, "r²SCAN+rVV10_structure_of_the_wurtzite_phase": {"cell_A": [[9.7, 0.0, 0.0], [0.0, 11.201, 0.0], [0.0, 0.0, 9.929]], "fractional_positions": {"Al": "0.0038 0.0032 0.9965; 0.1545 0.2527 0.9984; 0.9946 0.1613 0.2499; 0.1556 0.4122 0.2471; 0.9928 0.9988 0.4999; 0.1570 0.2498 0.4991; 0.9945 0.1653 0.7475; 0.1570 0.4121 0.7488; 0.9998 0.5003 0.9960; 0.0018 0.6679 0.2515; 0.1583 0.9148 0.2516; 0.9933 0.4962 0.5014; 0.1550 0.7510 0.5020; 0.9920 0.6618 0.7458; 0.1596 0.9162 0.7476; 0.5067 0.4082 0.2556; 0.5033 0.2429 0.4990; 0.3297 0.4877 0.0039; 0.5040 0.7094 0.0018; 0.5055 0.9164 0.2619; 0.5107 0.7393 0.5023; 0.5045 0.9132 0.6729; 0.8385 0.2417 0.9980; 0.6709 0.1595 0.2539; 0.6823 0.9983 0.4970; 0.8345 0.2477 0.5004; 0.6757 0.1609 0.7435; 0.8378 0.4130 0.7513; 0.6705 0.4968 0.9940; 0.8408 0.7496 0.9975; 0.8401 0.9178 0.2472; 0.6782 0.4969 0.5030; 0.8365 0.7494 0.5003; 0.6797 0.6675 0.7483; 0.8406 0.9136 0.7491", "Sc": "0.1589 0.7561 0.9878; 0.5115 0.2545 0.9934; 0.3275 0.1646 0.2178; 0.3226 0.0003 0.4696; 0.3253 0.1536 0.7604; 0.5028 0.4147 0.7328; 0.3307 0.6712 0.2404; 0.3260 0.4907 0.4796; 0.3304 0.6653 0.7372; 0.6598 0.9904 0.9882; 0.8363 0.4092 0.2372; 0.6750 0.6693 0.2421", "N": "0.0007 0.0010 0.1897; 0.1390 0.2556 0.1875; 0.9951 0.1617 0.4420; 0.1421 0.4087 0.4359; 0.9949 0.0025 0.6894; 0.1503 0.2513 0.6910; 0.9980 0.1661 0.9377; 0.1616 0.4174 0.9415; 0.0097 0.5104 0.1857; 0.1547 0.7553 0.1980; 0.9961 0.6608 0.4443; 0.1397 0.9078 0.4427; 0.9967 0.4974 0.6931; 0.1481 0.7514 0.6946; 0.9836 0.6562 0.9334; 0.1503 0.9223 0.9305; 0.3343 0.9840 0.2495; 0.5190 0.2494 0.2024; 0.3285 0.1855 0.4460; 0.5197 0.4092 0.4517; 0.3328 0.9779 0.6881; 0.5104 0.2336 0.6942; 0.3259 0.1838 0.9685; 0.5017 0.4325 0.9407; 0.3331 0.4810 0.2050; 0.5061 0.7682 0.1729; 0.3340 0.6800 0.4557; 0.5224 0.9057 0.4628; 0.3156 0.4896 0.6855; 0.5193 0.7489 0.6950; 0.3385 0.6525 0.9547; 0.6667 0.9954 0.2001; 0.8310 0.2303 0.1878; 0.6713 0.1602 0.4467; 0.8336 0.4116 0.4471; 0.6728 0.9946 0.6961; 0.8331 0.2496 0.6914; 0.6853 0.1587 0.9325; 0.8344 0.4101 0.9489; 0.6555 0.4961 0.1837; 0.8498 0.7574 0.1874; 0.6726 0.6612 0.4497; 0.8353 0.9124 0.4399; 0.6860 0.5065 0.6940; 0.8360 0.7520 0.6906; 0.6753 0.6659 0.9440; 0.8395 0.9110 0.9404"}}, "run_times": ["one phase's search with PET-MAD, and its r²SCAN+rVV10 relaxations in our DFT code, 6 runs (94 atoms): 455 to 1,565 s each on 8 vCPUs (AMD EPYC 9755, Intel Xeon).", "one route's r²SCAN+rVV10 relaxations and elastic bands in our DFT code, with starts and steps from PET-MAD (94 atoms): 910 s on 8 vCPUs (AMD EPYC 9755).", "r²SCAN+rVV10 single points in our DFT code, with a search for lower electronic states and Bader charges (94 atoms): 749 s on 8 vCPUs (AMD EPYC 9755).", "the phases, bands and saddle relaxed again in r²SCAN, in our DFT code, with steps from PET-MAD (94 atoms): 669 s on 8 vCPUs (AMD EPYC 9755).", "r²SCAN single points in our DFT code, with a search for lower electronic states (94 atoms): 318 s on 8 vCPUs (AMD EPYC 9755).", "the phases, bands and saddle relaxed again in PBEsol, in our DFT code, with steps from PET-MAD (94 atoms): 437 s on 8 vCPUs (AMD EPYC 9755).", "PBEsol single points in our DFT code, with a search for lower electronic states (94 atoms): 132 s on 8 vCPUs (AMD EPYC 9755).", "the phases, bands and saddle relaxed again in LDA, in our DFT code, with steps from PET-MAD (94 atoms): 385 s on 8 vCPUs (AMD EPYC 9755).", "LDA single points in our DFT code, with a search for lower electronic states (94 atoms): 139 s on 8 vCPUs (AMD EPYC 9755).", "HSE06 single points in our DFT code, with a search for lower electronic states (94 atoms): 48 s on one H100."]}